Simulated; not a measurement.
{"formula": "Ba3PtIn3Sn2", "space_group": "P-62m", "property": "Bader charges", "method": {"name": "r²SCAN, with Bader's analysis of the density", "program": "our DFT code", "known_error": "In our tests on over 100 crystals, our DFT code's and VASP's mean charges of an element differed by 0.01 e in the median, and by about 0.3 e at most, in perchlorates, where our DFT code's match a calculation with all the electrons."}, "notes": ["A Bader charge is not an oxidation state: in a salt it's usually smaller, and in an alloy it also counts how the atoms share the space.", "Our own script averages the atoms' charges, and gives any maximum of the density on a bond between two like atoms of a non-metal or metalloid to those atoms.", "Electrons between the atoms, as in an electride, count as an atom's unless the density has a maximum there.", "The values leave out spin–orbit coupling."], "structure": {"cell": {"a": 8.016, "c": 5.014}, "sites": [["Ba", "3f", 0.401, 0, 0], ["Pt", "1a", 0, 0, 0], ["In", "3g", 0.775, 0, 0.5], ["Sn", "2d", "1/3", "2/3", 0.5]], "relaxed_in": "r²SCAN", "starting_structure": "a calculated one from the Alexandria database"}, "values": {"mean_charges_e": {"Ba": 1.19, "Pt": -1.32, "In": -0.01, "Sn": -1.1}, "mean_basin_volumes_Å3": {"Ba": 28.1, "Pt": 31.4, "In": 28.5, "Sn": 39.0}}, "ground_state": {"method": "r²SCAN", "program": "our DFT code", "energy_above_hull_meV_per_atom": 114, "magnetic_order": "none"}, "run_times": {"this_property": ["Our DFT code, r²SCAN single point with Bader charges (9 atoms, 360 k-points): 90 s on 4 vCPUs (Intel Xeon)."]}}